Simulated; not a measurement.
{"formula": "KSr2BiF8", "space_group": "I4/mmm", "property": "electric field gradients and quadrupole couplings", "method": {"name": "r²SCAN", "program": "dft", "known_error": "In our tests on 74 crystals, 83 quadrupole couplings of various elements lay typically 10% from the measured ones, and within 25% four times in five, though small ones can be far off."}, "notes": ["The gradients are for atoms at rest. Vzz is the tensor's principal value of largest size. A coupling is the size of eQVzz/h, for the isotope's tabulated quadrupole moment Q (Stone, IAEA, INDC(NDS)-0833, 2021, and for Bi arXiv:2503.19488). The gradients are calculated with harder PAW data than usual, which can change the gradients at elements other than Bi by about a tenth.", "Spin–orbit coupling is left out, which can move the gradients at and beside Bi. In our tests it moved some heavy elements' by next to nothing, and Bi's in Bi₂Se₃ by over half.", "The remaining notes are on the crystal's structure and ground state.", "Without spin–orbit coupling, the gap in r²SCAN of a compound of Pb, Bi or Po can be far wider than the real one, as it is in PbTe and Bi₂Te₃.", "With spin–orbit coupling a gap in r²SCAN is usually too narrow, so it needn't be nearer the real one than the gap without."], "values": {"sites": {"K": {"Vzz_1e21_V_per_m2": 1.26, "asymmetry": 0.0, "isotope": "39K", "quadrupole_coupling_size_MHz": 1.83, "highest_NQR_line_MHz": 0.916}, "Sr": {"Vzz_1e21_V_per_m2": 0.8, "asymmetry": 0.0, "isotope": "87Sr", "quadrupole_coupling_size_MHz": 5.87, "highest_NQR_line_MHz": 0.979}, "Bi": {"Vzz_1e21_V_per_m2": -3.28, "asymmetry": 0.0, "Vzz_axis": "along c", "isotope": "209Bi", "quadrupole_coupling_size_MHz": 33.5, "highest_NQR_line_MHz": 5.58}, "F": {"Vzz_1e21_V_per_m2": 3.95, "asymmetry": 0.38}}}, "structure": {"cell": {"a": 5.855, "c": 11.368}, "sites": [["K", "2a", 0, 0, 0], ["Sr", "4d", 0, 0.5, 0.25], ["Bi", "2b", 0, 0, 0.5], ["F", "16m", 0.2312, 0.2312, 0.3746]], "relaxed_in": "r²SCAN", "starting_structure": "a calculated one, made by putting other elements into a structure from the Materials Project or the Crystallography Open Database and relaxing it with the learned potential PET-OMat"}, "ground_state": {"method": "r²SCAN", "program": "dft", "energy_above_hull_meV_per_atom": 9, "magnetic_order": "none"}, "notes_on_the_results": {"notes": ["By Löwdin's projections, Bi's p orbital along the axis of Vzz holds 0.40 electrons, and the two across it 0.40 each on average. These counts move charge from anions to cations, so they compare only between sites with like neighbours, and to about 0.03 electron. In our tests an imbalance of under 0.2 electron followed the gradient poorly."]}, "run_times": {"this_property": ["r²SCAN single point with electric field gradients (12 atoms, 200 k-points, 800 eV cutoff): 22 s on 4 vCPUs (Intel Xeon).", "r²SCAN single point (12 atoms, 200 k-points): 14 s on 4 vCPUs (Intel Xeon).", "Together these used 2.4 vCPU-minutes."]}}